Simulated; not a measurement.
{"formula": "SnS2", "space_group": "P6_3mc", "property": "Bader charges", "method": {"name": "r²SCAN+rVV10, with Bader's analysis of the density", "program": "our DFT code", "known_error": "In our tests on over 100 crystals, our DFT code's and VASP's mean charges of an element differed by 0.01 e in the median, and by about 0.3 e at most, in perchlorates, where our DFT code's match a calculation with all the electrons."}, "notes": ["A Bader charge is not an oxidation state: in a salt it's usually smaller, and in an alloy it also counts how the atoms share the space.", "Our own script averages the atoms' charges, and gives any maximum of the density on a bond between two like atoms of a non-metal or metalloid to those atoms.", "The values leave out spin–orbit coupling.", "The remaining notes are on the crystal's structure and ground state.", "The gap in r²SCAN+rVV10 is typically 20 to 30% too narrow, by our tests."], "values": {"mean_charges_e": {"Sn": 1.69, "S": -0.84}, "mean_basin_volumes_Å3": {"Sn": 14.4, "S": 27.4}}, "structure": {"cell": {"a": 3.661, "c": 11.942}, "sites": [["Sn", "2b", "1/3", "2/3", 0], ["S", "2a", 0, 0, 0.1227], ["S", "2b", "1/3", "2/3", 0.3774]], "relaxed_in": "r²SCAN+rVV10", "starting_structure": "a calculated one from the Materials Project"}, "ground_state": {"method": "r²SCAN+rVV10", "program": "our DFT code", "energy_above_hull_meV_per_atom": 0, "magnetic_order": "none"}, "run_times": {"this_property": ["Our DFT code, r²SCAN+rVV10 single point with Bader charges (6 atoms, 400 k-points): 7 s on 4 vCPUs (AMD EPYC)."]}}